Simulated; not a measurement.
{"formula": "La2AsS", "space_group": "P4/mmm", "property": "orbital make-up of the electronic states", "method": {"name": "r²SCAN+rVV10, with Löwdin's projections of the states", "program": "our DFT code", "known_error": "In our tests on 61 crystals, our DFT code and VASP agreed within 0.05 eV on a centre and 1 point on a share nine times in ten, but another choice of orbitals often changes a share by 10 to 60% of itself, and typically moves a centre by 0.1 eV, or by 0.3 for an early metal's d and 0.7 for a metal's p."}, "notes": ["Our DFT code projects the states on free atoms' orbitals, made orthogonal by Löwdin's method, and our own script averages over energy, so counts and shares are approximate.", "A shell's centre is the mean energy of the middle 80% of its filled states, over all its element's atoms, and its marks are the means around their 10% and 90% points. Its count includes its share of the bonds, so a formally empty shell has one too.", "Energies are from the Fermi level, and states are counted down to −12 eV, or −17 for La 5d, As 4s, As 4p and S 3p. A shell may have gaps between its marks, so its centre is a mean and needn't be a level. Weight in a distant band can pull a mark far out, and the centre too.", "Densities of states are of both spins, and are converged to about 5%, except beside narrow peaks and in dips. Those at the Fermi level are averaged over about 0.1 eV, so beside a steep edge they take in its tail.", "The rest of the states lies in shells that aren't named, such as most elements' outer s, or in no orbital, as between the atoms. Most metals' empty p shells aren't projected on, so their neighbours' counts and shares take in part of that weight.", "The d shell of La is wide enough to take in part of the neighbours' states, so its weight in the filled states and at the Fermi level can be too high.", "The f shell of La is empty in the free atom, so its count is mixed in from other states, and its weight in the filled states and at the Fermi level depends much on the projection."], "structure": {"cell": {"a": 4.265, "c": 6.019}, "sites": [["La", "1a", 0, 0, 0], ["La", "1d", 0.5, 0.5, 0.5], ["As", "1b", 0, 0, 0.5], ["S", "1c", 0.5, 0.5, 0]], "relaxed_in": "r²SCAN+rVV10", "starting_structure": "a calculated one from the Alexandria database"}, "values": {"filled_shells": {"La 5d": {"electrons_per_atom": 2.0, "centre_eV": null, "lower_mark_eV": null, "upper_mark_eV": -0.4}, "La 4f": {"electrons_per_atom": 0.2, "centre_eV": -2.34, "lower_mark_eV": -4.9, "upper_mark_eV": -0.2}, "As 4s": {"electrons_per_atom": 1.4, "centre_eV": -10.53, "lower_mark_eV": -10.9, "upper_mark_eV": -10.1}, "As 4p": {"electrons_per_atom": 3.7, "centre_eV": -2.63, "lower_mark_eV": -3.5, "upper_mark_eV": -1.8}, "S 3p": {"electrons_per_atom": 4.6, "centre_eV": -4.39, "lower_mark_eV": -5.1, "upper_mark_eV": -3.8}}, "states_at_the_fermi_level_per_eV_per_atom": 0.37, "mean_states_per_eV_per_atom_in_ranges_from_the_fermi_level": {"−1.5 to 0 eV": 0.17, "−0.3 to 0 eV": 0.34, "0 to 0.3 eV": 0.42, "0 to 1.5 eV": 0.76}, "shares_at_the_fermi_level_percent": {"La 5d": 73, "La 4f": 14, "As 4p": 6, "S 3p": 3, "the rest": 4}, "states_at_the_fermi_level_per_eV_per_atom_of_its_element": {"La 5d": 0.54, "La 4f": 0.1, "As 4s": 0.002, "As 4p": 0.084, "S 3p": 0.045}}, "ground_state": {"method": "r²SCAN+rVV10", "program": "our DFT code", "energy_above_hull_meV_per_atom": 4, "magnetic_order": "none"}, "notes_on_the_results": {"notes": ["Part of La 5d lies far down, among the s bands, which pull its lower mark down to −9.0 eV, and can pull its centre too, which comes out at −3.23 eV, so neither is given as a value.", "Within 1.5 eV of the Fermi level the density of states, per eV and atom and averaged over about 0.1 eV, is highest (1.83) at the upper end of that range. Within 1.5 eV of the Fermi level it is lowest (0.032) at −1.30 eV."]}, "run_times": {"this_property": ["Our DFT code, r²SCAN+rVV10 single point with density of states (4 atoms, 384 k-points, 2,816-point k-mesh for the density of states): 16 s on 4 vCPUs (AMD EPYC)."]}}